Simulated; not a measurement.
{"formula": "SrFe2(P2O7)2", "space_group": "P-1", "property": "surface energy and band edges", "of": {"face": "(0 0 1)", "termination": "half a plane of Fe, with O at 0.51 Å beneath it as cut"}, "method": {"name": "r²SCAN+U (U = 2.5 eV on Fe) on a slab", "program": "dft"}, "notes": ["The cut leaves half of one plane on each side, and a face that ends in a whole plane can have very different values.", "The cut breaks 9.1 Fe–O (1.95 to 2.10 Å) bonds per nm², for the two new faces together.", "With a U, the d or f electrons at a face may have several states, and no other was sought.", "The slab is bare and stoichiometric. A learned potential (PET-OMat) chose its cut and starting positions, from which r²SCAN+U relaxed it, with its middle held.", "The remaining notes are on the crystal's structure and ground state.", "In our tests on oxides, the gap in r²SCAN with a U missed measured ones by 0.5 eV on average, and was about as often too wide as too narrow.", "r²SCAN+U can choose the wrong magnetic order, or give one to a crystal that really has none."], "caution": "Some of these results are doubtful; see the notes after them.", "structure": {"cell": {"a": 4.815, "b": 7.146, "c": 7.849, "alpha": 89.91, "beta": 87.62, "gamma": 72.87}, "sites": [["Sr", "1a", 0, 0, 0], ["Fe", "1b", 0, 0, 0.5], ["Fe", "1e", 0.5, 0.5, 0], ["P", "2i", 0.036, 0.3796, 0.2448], ["P", "2i", 0.3814, 0.2306, 0.7013], ["O", "2i", 0.0896, 0.1936, 0.3449], ["O", "2i", 0.112, 0.6474, 0.9198], ["O", "2i", 0.1793, 0.1005, 0.7078], ["O", "2i", 0.1899, 0.447, 0.6508], ["O", "2i", 0.3125, 0.4336, 0.2084], ["O", "2i", 0.3819, 0.8205, 0.4355], ["O", "2i", 0.4912, 0.2401, 0.8823]], "relaxed_in": "r²SCAN+U (U = 2.5 eV on Fe)", "starting_structure": "a measured one from the Crystallography Open Database", "slab": {"atoms": 84, "thickness_A": 15.7, "surface_cell": {"a": 7.15, "b": 9.63, "gamma": 107.1}}}, "values": {"surface_energy_J_per_m2": null, "ionisation_energy_eV": null, "electron_affinity_eV": null}, "ground_state": {"method": "r²SCAN+U", "program": "dft", "energy_above_hull_meV_per_atom": 0, "magnetic_order": "ferrimagnetic"}, "notes_on_the_results": {"notes": ["More than 3.5 Å below the face, neighbouring atoms move 0.5 Å against each other as the slab relaxes, so it may no longer be a piece of this crystal. So its figures are unreliable, and none is given as a value.", "The remaining notes are on the crystal's structure and ground state.", "Its opposed Fe moments are equal, as in an antiferromagnet, and it counts as ferrimagnetic only because no symmetry relates their sites."], "on_the_method": {"known_error": "None applies, since it gives no value."}}, "run_times": {"this_property": ["The learned potential PET-OMat, first guess at the structure, which DFT may not use (21 atoms): 14 s on 4 vCPUs (AMD EPYC).", "The learned potential PET-OMat, screening and relaxations of candidate slabs, 3 runs (at most 96 atoms): from 4.7 min (1 face) to 12 min (13 faces) on 16 vCPUs (AMD EPYC), summing to 23 min.", "r²SCAN+U relaxation in a fixed cell, 7 runs (6 k-points, spin-polarised, cell with vacuum): from 1.9 min (84 atoms, 8 steps) to 5.5 min (84 atoms, 10 steps) on 16 vCPUs (Intel Xeon), summing to 27 min.", "r²SCAN+U single point, 13 runs (spin-polarised): from 12 s (42 atoms, 36 k-points) to 2.7 min (126 atoms, 9 k-points, cell with vacuum) on 16 vCPUs, summing to 14 min.", "r²SCAN+U single point with band energies, 4 runs (spin-polarised): from 9 s (21 atoms, 30 k-points, bands at 1 k-point) to 5.6 min (126 atoms, 9 k-points, bands at 17 k-points, cell with vacuum) on 16 vCPUs, summing to 11 min.", "HSE06 single point with band energies (21 atoms, 30 k-points, bands at 7 k-points, spin-polarised): 68 s on 16 vCPUs (Intel Xeon).", "HSE06 single point, 2 runs (84 atoms, spin-polarised, cell with vacuum): 76 s (2 k-points) and 4.2 min (4 k-points) on 16 vCPUs.", "Together these used 22 vCPU-hours.", "These runs were for 4 cuts of its faces together."]}}